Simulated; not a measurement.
{"formula": "CePtBi", "space_group": "F-43m", "property": "altermagnetism and spin splitting", "method": {"name": "r²SCAN+rVV10", "program": "dft", "known_error": "Its classing of a given order agreed with a second analysis for all 137 antiferromagnets in our tests, so it is as sure as the calculated order and structure."}, "notes": ["The values leave out spin–orbit coupling.", "The remaining notes are on the crystal's structure and ground state.", "r²SCAN leaves the 4f electron of trivalent Ce at the Fermi level, which can make an insulator a metal. A partly filled 4f shell has several states in r²SCAN, and a calculation can end in one that is up to 0.1 eV per atom above the lowest.", "r²SCAN+rVV10 can choose the wrong magnetic order, or give one to a crystal that really has none."], "caution": "The crystal's structure or ground state is in some doubt; see the notes after the results.", "structure": {"cell": {"a": 6.831}, "sites": [["Ce", "4a", 0, 0, 0], ["Pt", "4c", 0.25, 0.25, 0.25], ["Bi", "4b", 0.5, 0.5, 0.5]], "relaxed_in": "r²SCAN+rVV10", "starting_structure": "a calculated one from the Materials Project"}, "values": {"is_altermagnet": false, "largest_spin_moment_within_a_sphere_μB": 0.92}, "ground_state": {"method": "r²SCAN+rVV10", "program": "dft", "energy_above_hull_meV_per_atom": 0, "magnetic_order": "antiferromagnetic"}, "notes_on_the_results": {"notes": ["In the calculated order, spins are opposed in 2/3 of the Ce–Ce pairs at 4.83 Å and in none at 6.83 Å. The real crystal's pattern can be another.", "It isn't an altermagnet, since a translation takes one spin's atoms to the other's, which makes the two spins' bands the same at every k-point. None of the orders that were searched is one.", "The remaining notes are on the crystal's structure and ground state.", "In our tests on intermetallic compounds and pnictides of trivalent Ce, HSE06 closed so narrow a gap in about half, and widened it in most others. So the gap in r²SCAN+rVV10 can be too wide as well as too narrow, and the crystal may be a metal."]}}